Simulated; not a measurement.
{"material": "amorphous Si₆₁Al₂₇B₁₂ oxynitride with 14% N", "nominal_atomic_percent": {"Al": 10.05, "B": 4.47, "N": 8.79, "O": 53.99, "Si": 22.7}, "how_its_cells_were_made": "The learned potential PET-MAD-S 1.6 cooled 6 melts of about 100 atoms (starting temperature 4300 to 4500 K) at 120 K/ps, with its pressure corrected to DFT's, to 45% of their starting temperature, and then to 300 K in a few ps. VASP, in r²SCAN+rVV10 without spin, then relaxed each glass's atoms and volume at 0 K. Springs kept the hot anions from pairing. So fast a quench leaves more disorder than a real glass has, and the composition may really crystallise or unmix.", "caution": "Some of these results are doubtful; see the notes after them.", "cell": "Number 4 of 6. One cell's values scatter about the glass's.", "atoms_in_the_cell": {"Al": 10, "B": 5, "N": 9, "O": 55, "Si": 23}, "structure": {"method": "A learned potential's quench, last relaxed in r²SCAN+rVV10 by our DFT code.", "cubic_cell_side_angstrom": 11.159, "positions_angstrom": {"Al": [[0.16, 1.98, 1.34], [3.1, 2.33, 0.01], [5.61, 10.47, 5.72], [0.64, 6.5, 10.12], [2.23, 7.24, 0.93], [10.34, 2.74, 4.4], [5.23, 7.33, 0.89], [8.18, 0.97, 6.33], [3.72, 3.77, 8.4], [9.34, 3.96, 6.21]], "B": [[4.96, 5.67, 7.32], [1.2, 4.83, 8.15], [3.64, 6.55, 3.25], [7.9, 4.67, 8.49], [7.64, 2.64, 10.0]], "N": [[10.67, 3.72, 1.08], [2.64, 10.13, 3.74], [3.52, 8.92, 8.67], [2.15, 4.14, 7.45], [3.26, 11.15, 7.8], [4.32, 0.58, 5.27], [0.27, 5.46, 8.78], [5.37, 4.39, 7.76], [0.38, 2.22, 3.24]], "O": [[10.86, 7.87, 10.5], [10.36, 6.79, 5.13], [8.96, 6.55, 2.86], [7.99, 3.37, 8.89], [9.46, 9.59, 0.8], [4.6, 1.6, 0.34], [8.4, 4.93, 7.25], [4.86, 9.06, 5.01], [5.26, 6.18, 6.06], [8.23, 2.91, 0.01], [5.81, 10.23, 7.42], [6.63, 11.1, 0.82], [4.98, 0.03, 2.79], [8.04, 4.27, 2.07], [4.0, 6.31, 8.13], [10.31, 8.79, 6.76], [5.7, 3.72, 5.17], [1.08, 5.91, 0.64], [7.37, 5.67, 9.33], [3.74, 6.71, 1.81], [6.81, 1.94, 6.84], [3.31, 3.55, 10.02], [9.08, 5.51, 0.07], [8.19, 7.93, 10.47], [3.04, 7.46, 4.05], [0.33, 10.65, 2.2], [3.07, 1.74, 3.13], [11.09, 3.42, 6.05], [1.91, 1.67, 6.24], [7.33, 10.94, 5.17], [4.19, 5.41, 3.73], [2.39, 8.98, 6.2], [1.52, 8.42, 1.88], [6.99, 9.51, 2.96], [6.85, 6.42, 1.04], [9.6, 9.77, 9.22], [6.64, 5.82, 3.74], [4.99, 7.2, 10.37], [6.73, 1.64, 9.88], [8.84, 8.85, 4.65], [9.49, 0.11, 7.12], [5.14, 10.75, 9.9], [9.52, 4.46, 4.46], [0.79, 10.12, 8.07], [2.07, 3.97, 2.1], [5.12, 8.94, 1.36], [9.94, 1.04, 0.92], [0.26, 5.58, 3.03], [1.62, 1.71, 0.5], [0.27, 8.97, 4.21], [2.41, 7.15, 10.28], [9.0, 2.29, 5.47], [2.19, 3.71, 4.72], [9.1, 11.01, 3.12], [4.24, 2.37, 7.21]], "Si": [[9.08, 4.02, 0.79], [10.07, 5.88, 3.85], [3.28, 8.91, 4.81], [4.59, 10.27, 8.48], [3.4, 1.09, 6.56], [1.94, 2.86, 3.34], [7.86, 6.4, 10.68], [3.77, 7.4, 9.33], [5.91, 10.19, 1.95], [5.45, 5.26, 4.73], [2.32, 9.72, 7.66], [5.7, 3.08, 6.7], [8.09, 10.08, 3.96], [10.32, 10.05, 7.79], [9.95, 10.83, 1.71], [3.69, 0.35, 3.7], [5.78, 0.74, 10.84], [0.67, 4.74, 1.7], [9.59, 8.82, 10.53], [1.56, 3.27, 6.15], [1.21, 9.55, 2.98], [7.61, 5.75, 2.48], [10.3, 8.41, 5.2]]}}, "density": {"method": "The volume that VASP's r²SCAN+rVV10 gave after the learned potential's quench.", "known_error": "It was 4% from the measured density (root mean square) in 45 oxide glasses and dense films.", "g_per_cm3": 2.36}, "thermal_conductivity": {"method": "Calculated by the harmonic theory of Allen and Feldman, in r²SCAN+rVV10 without spin, by our plane-wave PAW DFT code. That relaxed the cell's atoms again at its volume, to 0.003 eV/Å, and found its force constants by perturbation theory, at 500 eV and Γ. They were interpolated to 4×4×4 wavevectors, with the long-ranged forces of the Born charges. A mode's diffusivity sums its couplings to the others by the heat flux, and we gave that sum's delta function a Gaussian's standard deviation of 1.5 meV, which is four spacings of the lower half of the modes. The modes have Bose–Einstein statistics, and the structure is frozen at every temperature. Anharmonicity, the long free paths of sound waves, any electrons' heat and a film's interfaces are left out.", "known_error": "It usually reads low, and it failed its check on films. For about 55 bulk oxide glasses at room temperature, it gave a median 0.8 of the measured value, and 0.65 to 1.1 for eight in ten. About a quarter of those were measured as diffusivities, which we multiplied by our own heat capacities. For 19 oxide and nitride films the median was 0.8 too, but that range was 0.5 to 1.6, and it predicted the changes between one laboratory's films no better than assuming none. In–Zn and In–Ga–Zn oxides read 0.45 to 0.75, and no oxide of Hf or Zr could be checked. Other temperatures are nearly unchecked, and the cold values can be much lower still, as Si₃N₄'s was at 100 K.", "at_300_k_w_per_m_k": 0.892, "along_x_y_and_z_at_300_k_w_per_m_k": [0.891, 0.799, 0.986], "by_temperature_w_per_m_k": {"100 K": 0.413, "150 K": 0.595, "200 K": 0.725, "250 K": 0.82, "300 K": 0.892, "400 K": 0.99, "500 K": 1.05, "600 K": 1.09}}, "dielectric_response": {"method": "Perturbation theory in r²SCAN+rVV10 by our DFT code, on a shifted 2×2×2 mesh, with the ions' part from the harmonic modes at Γ. One soft mode can dominate that part in a cell.", "known_error": "These weren't themselves checked against measurements. In 356 oxide cells both constants were a median 2% above those of a method in VASP, whose static constant erred by about 25% against measured oxides. That one was 1.6 to 1.8 times too high for five of nine films with much La or Zr, and only 0.4 to 0.6 of the four highest measured constants, those of Nb₂O₅, SrTa₂O₆, LaLuO₃ and a bismuth borate.", "electronic_dielectric_constant": 2.43, "static_dielectric_constant": 4.78, "mean_born_charges_e": {"Al": 2.65, "B": 2.09, "N": -1.93, "O": -1.69, "Si": 3.19}}, "notes_on_the_results": {"caution": ["In this cell, as last relaxed in r²SCAN+rVV10 by our DFT code, boron has only two neighbours within 2 Å at 1 of 5 sites. The learned potential's fast quench often leaves such atoms, which a real glass needn't have. In r²SCAN+rVV10, cells with them typically have a harmonic mode at 1,800 to 2,100 cm⁻¹, which cells without them lack."]}, "run_times": ["r²SCAN+rVV10 relaxation, perturbation theory with a field and Allen–Feldman sums in our DFT code (102 atoms): 478 s on 16 vCPUs (AMD EPYC)."]}